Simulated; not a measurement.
{"formula": "Pd5SiBi", "space_group": "P4/mmm", "property": "electric field gradients and quadrupole couplings", "method": {"name": "r²SCAN", "program": "our DFT code", "known_error": "In our tests on 74 crystals, 83 quadrupole couplings of various elements lay typically 10% from the measured ones, and within 25% four times in five, though small ones can be far off."}, "notes": ["The gradients are for atoms at rest. Vzz is the tensor's principal value of largest size. A coupling is the size of eQVzz/h, for the isotope's tabulated quadrupole moment Q (Stone, IAEA, INDC(NDS)-0833, 2021, and for Bi arXiv:2503.19488). A site's number counts its element's sites in the structure's order. The gradients are calculated with harder PAW data than usual, which can change the gradients at elements other than Bi by about a tenth.", "Spin–orbit coupling is left out, which can move the gradients at and beside Bi. In our tests it moved some heavy elements' by next to nothing, and Bi's in Bi₂Se₃ by over half."], "caution": "Some of these results are doubtful; see the notes after them.", "values": {"sites": {"Pd1": {"Vzz_1e21_V_per_m2": -6.96, "asymmetry": 0.0, "isotope": "105Pd", "quadrupole_coupling_size_MHz": 111, "highest_NQR_line_MHz": 33.3}, "Pd2": {"Vzz_1e21_V_per_m2": -2.58, "asymmetry": 0.6, "isotope": "105Pd", "quadrupole_coupling_size_MHz": 41.2, "highest_NQR_line_MHz": 11.7}, "Si": {"Vzz_1e21_V_per_m2": -0.06, "asymmetry": 0.0}, "Bi": {"Vzz_1e21_V_per_m2": 15.8, "asymmetry": 0.0, "Vzz_axis": "along c", "isotope": "209Bi", "quadrupole_coupling_size_MHz": 161, "highest_NQR_line_MHz": 26.8}}}, "structure": {"cell": {"a": 4.004, "c": 7.156}, "sites": [["Pd", "1a", 0, 0, 0], ["Pd", "4i", 0, 0.5, 0.3041], ["Si", "1b", 0, 0, 0.5], ["Bi", "1c", 0.5, 0.5, 0]], "relaxed_in": "r²SCAN", "starting_structure": "a calculated one, made by putting other elements into a structure from the Materials Project or the Crystallography Open Database and relaxing it with the learned potential PET-OMat"}, "ground_state": {"method": "r²SCAN", "program": "our DFT code", "energy_above_hull_meV_per_atom": 3, "magnetic_order": "none"}, "notes_on_the_results": {"notes": ["By Löwdin's projections, Bi's p orbital along the axis of Vzz holds 1.04 electrons, and the two across it 1.06 each on average. These counts move charge from anions to cations, so they compare only between sites with like neighbours, and to about 0.03 electron. In our tests an imbalance of under 0.2 electron followed the gradient poorly.", "The gradient at Pd1 and Pd2 is what is left of large parts that cancel. In our repeats of gradients over 0.3 × 10²¹ V/m² that passed our other checks, our DFT code's and VASP's sizes differed by over a quarter at 3 of 36 sites of Pd and 12 of 55 of Pt.", "At Pd1, Pd2 and Si, a coarser mesh of k-points may change the gradient by up to a quarter, or by 0.04 × 10²¹ V/m² where it is small."]}, "run_times": {"this_property": ["Our DFT code, r²SCAN single point with electric field gradients (7 atoms, 3,200 k-points, 800 eV cutoff): 25 s on 16 vCPUs (AMD EPYC).", "Our DFT code, r²SCAN single point with electric field gradients (7 atoms, 1,536 k-points, 800 eV cutoff): 41 s on 4 vCPUs (AMD EPYC).", "Our DFT code, r²SCAN single point (7 atoms, 720 k-points): 17 s on 4 vCPUs (AMD EPYC).", "Together these used 11 vCPU-minutes."]}}